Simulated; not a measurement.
{"formula": "Rb4CeAc3S8", "space_group": "R-3m", "property": "refractive index and optical absorption", "method": {"name": "r²SCAN+rVV10 by independent particles, moved to HSE06's gap, without excitons, local fields, phonons or spin–orbit coupling", "program": "dft", "known_error": "We have no test on magnets, and in our tests on 54 other crystals with direct gaps over 1.2 eV, it missed the refractive index measured below the gap by 3% on average."}, "notes": ["Spin–orbit coupling, which is left out, splits a partly filled f shell, and may change the gap and this spectrum markedly.", "The onsets share the error of HSE06's gap. We have no test on such magnets, and in our tests on 44 magnetic insulators of 3d metals HSE06 missed the measured gap by 0.7 eV on average.", "Coordinates of k are in the reciprocal axes of the conventional cell.", "The remaining notes are on the crystal's structure and ground state.", "r²SCAN leaves the 4f electron of trivalent Ce at the Fermi level, which can make an insulator a metal. A partly filled 4f shell has several states in r²SCAN, and a calculation can end in one that is up to 0.1 eV per atom above the lowest.", "r²SCAN+rVV10 can choose the wrong magnetic order, or give one to a crystal that really has none."], "caution": "Some of these results are doubtful; see the notes after them.", "structure": {"cell": {"a": 8.777, "c": 22.855}, "sites": [["Rb", "3a", 0, 0, 0], ["Rb", "9e", 0.5, 0, 0], ["Ce", "3b", 0, 0, 0.5], ["Ac", "9d", 0.5, 0, 0.5], ["S", "6c", 0, 0, 0.2362], ["S", "18h", 0.1622, 0.8378, 0.5679]], "relaxed_in": "r²SCAN+rVV10", "starting_structure": "a calculated one from the Alexandria database"}, "values": {"refractive_index_at_long_wavelengths": 1.93, "electronic_permittivity": 3.73, "refractive_index_at_589_nm": 1.97, "refractive_index_at_589_nm_by_polarisation": {"across c": 2.0, "along c": 1.92}, "birefringence_at_long_wavelengths": 0.072, "birefringence_at_589_nm": 0.081, "abbe_number": 31, "onset_of_direct_absorption_at_1_per_μm_eV": 5.34, "onset_above_band_gap_eV": 2.02, "onset_of_direct_absorption_at_10_per_μm_eV": 5.47, "direct_absorption_at_589_nm_per_μm": 0, "efficiency_of_an_ideal_solar_cell_0.5_μm_thick_by_direct_absorption_percent": 0.4}, "ground_state": {"method": "r²SCAN+rVV10", "program": "dft", "energy_above_hull_meV_per_atom": 5, "magnetic_order": "ferromagnetic", "kind_of_order_is_decided_in_this_method": false}, "notes_on_the_results": {"notes": ["Every transition is moved up by 2.25 eV, which makes the least direct gap 3.32 eV, as in HSE06. That is also its band gap. The calculated cell is nearly 4 copies of a smaller one, whose bands it folds together, so the least direct gap here may be an indirect gap of that smaller cell.", "The transition across r²SCAN+rVV10's least direct gap, at the zone-boundary point k = (0.5, 0, 0.5) in this cell's folded zone, is forbidden or nearly so: its Kane energy 2|p|²/m is under 0.01 eV. The first transition at that point whose mean Kane energy is 1 eV or more lies 2.94 eV higher.", "Direct absorption that is under 1 per μm, but can still matter in a thick piece, begins at the least direct gap of 3.32 eV.", "The polarisations' onsets lie close together: their spread, from where one reaches 1 per μm to where all do, is 0.02 eV.", "Up to 10 eV, the mean ε₂, smoothed by 0.1 eV, has peaks of 4.1 at 6.6 eV and 6.6 at 8.9 eV.", "The shift exceeds the gap that it corrects, so the strength of the absorption near the edge is uncertain. Where that absorption is strong, the index is uncertain too, even at long wavelengths. In a magnet one shift for all transitions is crude, and those within an ion's own shell, which colour many such crystals, are missing. r²SCAN+rVV10 misplaces the f levels of Ce, so the transitions from or to them are unreliable.", "The remaining notes are on the crystal's structure and ground state.", "The magnetic order is undecided, since the lowest states are too close to rank with confidence. The spins lie 8.8 Å or more apart and hardly couple, so they would be paramagnetic at all but the lowest temperatures.", "Beside the open 4f shell of trivalent Ce, the gap in r²SCAN+rVV10 usually opens at the 4f levels, and one of this size was typically a third of HSE06's in our tests."]}, "run_times": {"this_property": ["HSE06 single point (16 atoms, 2×2×2 k-mesh, spin-polarised): 53 s on 16 vCPUs (AMD EPYC).", "r²SCAN+rVV10 single point with independent-particle optics, 2 runs (16 atoms, 128 k-points, spin-polarised): 2.1 min (1 k-point for the optics, 74 empty bands) and 6.3 min (136 empty bands, k·p interpolation between the k-points) on 16 vCPUs.", "Together these used 2.5 vCPU-hours."]}}